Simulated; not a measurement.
{"step": "NiCp(NO)* + H* → Ni(NO)* + CpH*", "abbreviations": {"CpH": "cyclopentadiene, C5H6", "Cp": "cyclopentadienyl, C5H5"}, "face": "δ-Ni₂Si(100)", "about": "Part of a network of reactions for the thermal atomic layer deposition of Ni2Si on itself. The slab was cut from the crystal at rev-vdW-DF2's lattice (a = 5.016, b = 3.715, c = 7.040 Å), and is 6.9 Å thick, with its lowest 44% of atoms held and Ni outermost. In rev-vdW-DF2 it had the lowest surface energy, by only 1 to 3%, of 57 endings of 9 low-index faces that aren't polar, each in its smallest cell, at chemical potentials midway between those of the film's equilibria with its two neighbouring solids. In rev-vdW-DF2's tests of this slab with Cl, CO and an adatom, a finer k-mesh than the energies' moved an energy of adsorption by up to 0.007 eV (0.5%), a wider cell (where the site was the same) by 0.009 eV (0.7%), and more held layers by 0.07 eV (5.0%), where the percentages are of those energies' mean size. The film is taken to be this form of the crystal, though it may grow in another, or be amorphous.", "method": "Plane-wave PAW DFT in our DFT code. rev-vdW-DF2 made the structures and vibrations, from starts that learned potentials proposed, and r²SCAN+rVV10, optB88-vdW and RPBE are single points on those structures. optB88-vdW is close kin to rev-vdW-DF2, so their agreement shows little, and RPBE has no dispersion, so it binds large fragments too weakly. A star marks what is adsorbed. Each fragment is alone in its cell on a clean face, where a film that grows is crowded and rough. Energies are electronic, with no zero-point energy unless they say so. The slab is Ni48Si24, with its lowest 32 atoms held, in a cell of 1.05 nm² by 22.5 Å, with a dipole correction. Its k-mesh is 2×2 shifted for structures and 3×3 for energies, which are extrapolated from a Gaussian smearing of 0.2 eV. Each energy had a search for lower electronic states. rev-vdW-DF2's also tested for a magnet, and the other methods have spin only where it found one. Wavenumbers are with the slab held still, so by the reduced mass the stretch of a bond to one of its atoms is too low, by up to about half where that atom is much the lighter. Reactants and products are each at their lowest found, and apart, from runs that aren't among those timed here. For a metal complex that any cycle doses, a whole silane, H2, O2, O3 and N2O, that is only among the forms in which it lands from the gas. Atoms count as bonded within 1.22 times the sum of their covalent radii plus 0.1 Å, and hollows of different stacking aren't told apart.", "search": "The learned potential PET-MAD began 32 scans, and refined the lowest, which it also tried at 24 other places. Another learned potential climbed from 32 copies of the lowest tops. DFT tried 2 of the lowest paths, and a lower one may exist. Moves between sites and conformers are taken to be faster than the step. One calculator jumped between all these structures, which is the likely cause of any warning on its trajectory's energy.", "known_errors": ["Against 15 barriers of small molecules on Ru, Rh, Ir and NiAl, derived from measurements (three are those of functionals that match molecular beams, one of them RPBE), the mean absolute error was 0.41 eV (46% of the mean size) in rev-vdW-DF2, 0.50 (55%) in r²SCAN+rVV10, 0.35 (39%) in optB88-vdW and 0.16 (18%) in RPBE. On average rev-vdW-DF2 put the 7 from the gas 0.56 eV (77%) too low, the 5 splittings on the surface 0.29 eV (31%) too low and the 3 recombinations 0.28 eV (22%) too high. In rev-vdW-DF2, 29 differences between them of over 0.2 eV (0.87 on average) were 58% off, and 86% had the right sign. So rev-vdW-DF2 missed our pass mark (0.2 eV and 25%, with differences under 50% off and 85% right in sign). RPBE met it. Trends between faces are barely tested. No measured case had a halogen, a precursor or a large ligand, or was on Mo or a silicide.", "In all 26 whole reactions that were checked against tabulated enthalpies (of metal halides, carbonyls and RuO₄), all four methods put the way from the gaseous precursor to the film too far uphill, by a mean 1.6 to 1.9 eV a molecule (47% to 57% of the mean size). Their spread doesn't show this error, and how it's shared among the steps is unknown.", "A random 162 steps were searched again on PET-MAD alone, about three times as hard and from another seed. In rev-vdW-DF2 its top was over 0.1 eV lower (about 14% of a typical barrier) in 24, and that much higher in 11. Only 10 of the lower ones were converged saddles that lead to the products, and those were at most 0.5 eV lower.", "As a test of the program alone, VASP made r²SCAN+rVV10 single points on the same structures for 1099 steps of smaller fragments without spin. Its barriers differed from our DFT code's by a mean 0.004 eV (0.6% of their mean size), and by at most 0.03."], "outcome": "The top is a saddle that was converged on DFT's forces, with a negative curvature along its mode. DFT relaxations from its two sides gave the structures before and after it. Those could stop at 0.05 eV/Å, so either may be a shelf and no true minimum. It's the highest point of a path of several stages, not all of which DFT followed.", "top_above_the_reactants_eV": {"rev-vdW-DF2": 0.57, "r²SCAN+rVV10": 0.57, "optB88-vdW": 0.62, "RPBE": 0.61, "range": "0.05 eV, 8% of their mean size (0.05 eV without RPBE)"}, "reaction_energy_eV": {"rev-vdW-DF2": -0.12, "r²SCAN+rVV10": -0.08, "optB88-vdW": -0.18, "RPBE": -0.39, "range": "0.31 eV, 161% of their mean size (0.10 eV without RPBE)", "signs": "agree"}, "rates": {"about": "By transition-state theory, at kT/h over the highest in free energy of the top and the two sides, with no tunnelling, diffusion or count of equivalent paths. Where two fragments meet, a constant is per site, and is to be multiplied by both coverages. The adsorbate's atoms vibrate harmonically on a rigid slab, with imaginary modes and those under 50 cm⁻¹ raised to that, which understates the entropy of what is loosely bound.", "°C": [200, 300, 400], "forward": {"rev-vdW-DF2_zero_point_change_to_the_top_eV": -0.01, "rev-vdW-DF2_prefactor_over_the_top_at_300_°C_per_s": "3.6e+12", "log10_rate_constant_per_s": {"rev-vdW-DF2": [6.6, 7.6, 8.4], "r²SCAN+rVV10": [6.6, 7.6, 8.4], "optB88-vdW": [6.1, 7.3, 8.1], "RPBE": [6.2, 7.4, 8.1], "range": [0.5, 0.3, 0.3], "range_without_RPBE": [0.5, 0.3, 0.3]}}, "backward": {"rev-vdW-DF2_zero_point_change_to_the_top_eV": -0.16, "rev-vdW-DF2_prefactor_over_the_top_at_300_°C_per_s": "5.7e+11", "log10_rate_constant_per_s": {"rev-vdW-DF2": [6.0, 7.1, 7.8], "r²SCAN+rVV10": [6.5, 7.4, 8.1], "optB88-vdW": [5.0, 6.2, 7.1], "RPBE": [2.9, 4.5, 5.6], "range": [3.6, 2.9, 2.5], "range_without_RPBE": [1.5, 1.2, 1.0]}}}, "in_rev-vdW-DF2": {"apart": {"NiCp(NO)*": "Ni to 3 Ni and 2 Si; C to 1 Ni (×4); N to 1 Ni", "H*": "H to 2 Ni", "Ni(NO)*": "Ni to 4 Ni and 3 Si", "CpH*": "C to 1 Ni (×4)"}, "along_the_path": {"before": {"eV_against_the_top_on_the_structures_mesh": -0.33, "parting_Ni1–C6_Å": 2.01, "forming_C2–H14_Å": 2.57, "bonded": "Ni to 4 Ni and 2 Si; C to 1 Ni (×4); N to 1 Ni; H to 2 Ni"}, "top": {"eV_against_the_top_on_the_structures_mesh": 0.0, "parting_Ni1–C6_Å": 2.02, "forming_C2–H14_Å": 1.46, "bonded": "Ni to 3 Ni and 2 Si; C to 1 Ni (×4); N to 1 Ni; H to 1 Ni"}, "after": {"eV_against_the_top_on_the_structures_mesh": -0.43, "parting_Ni1–C6_Å": 2.14, "forming_C2–H14_Å": 1.13, "bonded": "Ni to 3 Ni and 2 Si; C to 1 Ni (×2); N to 1 Ni"}}, "at_the_top": {"bonds_to_the_slab_Å": {"Ni1–Si(s)": [2.33, 2.35], "Ni1–Ni(s)": [2.52, 2.53, 2.62], "C2–Ni(s)": [2.15], "C4–Ni(s)": [2.12], "C8–Ni(s)": [2.1], "C10–Ni(s)": [2.11], "N12–Ni(s)": [1.83], "H14–Ni(s)": [1.63]}, "own_bonds_Å": {"C2–C4": 1.46, "Ni1–C6": 2.02, "C4–C6": 1.47, "C6–C8": 1.48, "C2–C10": 1.5, "C8–C10": 1.41, "Ni1–N12": 1.84, "N12–O13": 1.2}, "bader_charge_e": -0.55, "bader_charges_e": {"Ni1": 0.23, "C2": -0.09, "C4": -0.12, "C6": -0.12, "C8": -0.11, "C10": -0.12, "N12": -0.06, "O13": -0.41}, "work_function_eV": {"clean": 4.95, "with_it": 4.39}, "d_band_centre_of_the_bonded_atoms_when_clean_eV": -1.58, "largest_move_of_a_slab_atom_Å": 0.54, "wavenumbers_cm-1": "771i 60 97 127 146 164 177 206 229 281 313 343 365 410 511 562 615 695 735 746 757 765 835 871 919 943 969 1029 1047 1076 1218 1241 1257 1326 1373 1482 1565 3008 3011 3083 3086 3097", "structure_Å": "Ni1 0.00 0.00 0.52; C2 2.82 2.06 1.95; H3 3.67 2.20 2.63; C4 2.10 0.79 2.02; H5 2.53 -0.11 2.47; C6 0.66 1.06 2.11; H7 0.10 0.54 2.90; C8 0.50 2.53 2.03; H9 -0.39 3.03 2.39; C10 1.77 3.13 1.89; H11 2.00 4.16 2.17; N12 -0.25 -1.58 1.44; O13 -0.51 -1.90 2.56; H14 3.75 2.23 0.85; Ni(s) -0.49 -0.54 -1.90; Ni(s) 1.15 1.33 -1.42; Si(s) 1.76 -0.82 -0.76; Si(s) -1.01 1.77 -0.64; Ni(s) 0.08 -2.43 -0.15; Ni(s) 3.10 0.91 0.16; Ni(s) 0.68 3.32 0.09"}}, "notes_on_the_results": {"doubts": ["NiCp(NO)* has a ring that lies on the slab, and holds its Ni by only one carbon, so it's well on the way to splitting."]}, "run_times": ["a search for a fragment's poses with the learned potential PET-MAD (85 atoms): 647 s on 16 vCPUs (AMD EPYC).", "a search for a step's saddles with the learned potential PET-MAD (86 atoms): 1,832 s on 16 vCPUs (AMD EPYC).", "rev-vdW-DF2 search for a saddle and its ends in our DFT code, with the learned potential PET-MAD choosing the steps, 2 runs (86 atoms): 576 to 1,094 s each on 16 vCPUs (AMD EPYC, Intel Xeon).", "rev-vdW-DF2 relaxation of a slab in our DFT code (72 atoms): 23 s on 16 vCPUs (AMD EPYC).", "rev-vdW-DF2 single point on a slab in our DFT code, with a search for lower electronic states, 3 runs (72 to 86 atoms): 21 to 277 s each on 16 vCPUs (AMD EPYC).", "r²SCAN+rVV10 single point on a slab in our DFT code, with a search for lower electronic states, 2 runs (72 to 86 atoms): 89 to 163 s each on 16 vCPUs (AMD EPYC, Intel Xeon).", "optB88-vdW single point on a slab in our DFT code, with a search for lower electronic states, 2 runs (72 to 86 atoms): 32 to 38 s each on 16 vCPUs (AMD EPYC).", "RPBE single point on a slab in our DFT code, with a search for lower electronic states, 2 runs (72 to 86 atoms): 26 to 92 s each on 16 vCPUs (AMD EPYC, Intel Xeon).", "searches for saddles and their ends with a learned potential, and not DFT (86 atoms): 33 s on one shared H100.", "rev-vdW-DF2 force constants of an adsorbate by finite differences in our DFT code, 3 runs (86 atoms): 292 to 385 s each on 16 vCPUs (AMD EPYC)."]}